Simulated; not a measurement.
{"formula": "Sr2Ta2O7", "space_group": "Fd-3m", "property": "Seebeck coefficient against doping and temperature", "of": {"carriers": "electrons"}, "method": {"name": "Boltzmann equation at a constant relaxation time, on HSE06's bands with spin–orbit coupling, as our own script fitted them to its levels and r²SCAN's", "program": "The DFT code and BoltzTraP2 26.3.1", "known_error": "In our only tests with gaps over 1 eV in r²SCAN, on three oxides and TiCoSb, whose gaps reach 2.2 eV, it fell short of all 14 measured coefficients, typically by a third."}, "notes": ["BoltzTraP2 interpolated the bands from 22 k-points that symmetry leaves distinct, and misses further points near the edges by about 1 meV.", "Each mass is that of one parabolic band with as many electrons and the same conductivity or Seebeck coefficient.", "While one sign of carrier conducts, the coefficient depends on how the relaxation time changes with energy, and not on its length. The second set of values has scattering in proportion to the density of states, which in doped crystals missed measurements by more, nearly always falling short, and sometimes had the wrong sign.", "The highest power factor is sought among the dopings of 10¹⁷ to 10²¹ per cm³ that give the coefficient the carriers' own sign, and leave the Fermi level within 0.5 eV of the gap.", "Doping only moves the Fermi level in the static crystal's bands, which is crude at 10²¹ per cm³. Phonon drag and polarons are left out, and whether the crystal can be so doped or so heated isn't calculated.", "The remaining notes are on the crystal's structure and ground state.", "The gap in r²SCAN is typically 20 to 30% too narrow, by our tests."], "caution": "The crystal's structure or ground state is in some doubt; see the notes after the results.", "structure": {"origin_choice": 2, "cell": {"a": 10.64}, "sites": [["Sr", "16c", 0, 0, 0], ["Ta", "16d", 0.5, 0.5, 0.5], ["O", "8a", 0.125, 0.125, 0.125], ["O", "48f", 0.4378, 0.125, 0.125]], "relaxed_in": "r²SCAN", "starting_structure": "a guess, made by putting other elements into another crystal's structure, and relaxing or resizing it with learned potentials"}, "values": {"net_doping_per_cm3": [1e+18, 1e+19, 1e+20, 1e+21], "seebeck_coefficient_microvolt_per_K": {"300 K": [-538, -343, -166, -66], "600 K": [-661, -463, -272, -114], "900 K": [-728, -530, -334, -153]}, "seebeck_coefficient_with_scattering_by_density_of_states_microvolt_per_K": {"300 K": [-466, -271, -96, 23], "600 K": [-573, -376, -183, -24], "900 K": [-645, -447, -251, -73]}, "conductivity_over_relaxation_time_1e18_per_ohm_m_s": {"300 K": [0.028, 0.28, 2.5, 15], "600 K": [0.018, 0.17, 1.6, 11], "900 K": [0.011, 0.11, 1.1, 8.1]}, "fermi_level_above_the_conduction_band_bottom_eV": {"300 K": [-0.1, -0.04, 0.04, 0.16], "600 K": [-0.27, -0.15, -0.03, 0.12], "900 K": [-0.48, -0.31, -0.12, 0.07]}, "conductivity_mass_in_electron_masses": {"300 K": [1.0, 1.0, 1.1, 1.9], "600 K": [1.6, 1.6, 1.7, 2.6], "900 K": [2.6, 2.6, 2.7, 3.5]}, "seebeck_mass_in_electron_masses": {"300 K": [1.4, 1.4, 1.5, 2.2], "600 K": [1.8, 1.8, 1.9, 2.1], "900 K": [2.0, 2.1, 2.1, 2.1]}, "highest_power_factor_over_relaxation_time_1e10_W_per_m_K2_s": {"300 K": 7.4, "600 K": 16, "900 K": 20}, "doping_at_that_power_factor_per_cm3": {"300 K": 3e+20, "600 K": 4e+20, "900 K": 7e+20}, "seebeck_coefficient_at_that_power_factor_microvolt_per_K": {"300 K": -103, "600 K": -164, "900 K": -184}, "gap_of_these_bands_eV": 3.02}, "ground_state": {"method": "r²SCAN", "program": "dft", "energy_above_hull_meV_per_atom": 56, "magnetic_order": "none"}, "notes_on_the_results": {"notes": ["The bands are r²SCAN's, corrected by a fit to HSE06's own levels at 29 k-points. Near the edges the fit misses a point that is left out of it by about 2 meV, on average.", "The bands have a gap of 3.02 eV, against a gap of 2.01 eV in r²SCAN with spin–orbit coupling.", "Within 0.3 eV of their bottom, the conduction bands have minima at Γ (one valley, shared by 2 bands) and at Γ (one valley, 0.22 eV higher).", "The remaining notes are on the crystal's structure and ground state.", "The crystal lies 56 meV per atom above another structure of this formula, one from the Materials Project in space group Cmc2_1."]}, "run_times": {"this_property": ["r²SCAN+SOC single point with band energies, 4 runs (22 atoms, 3×3×3 k-mesh): from 10 s (bands at 3 k-points) to 45 s (bands at 35 k-points) on 16 vCPUs (Intel Xeon), summing to 79 s.", "Gaussian-process model of a hybrid's correction to the bands, 3 runs: 1 to 2 s each on 4 vCPUs (AMD EPYC), summing to 5 s.", "HSE06+SOC single point with band energies, 3 runs (22 atoms, 16 k-points, light settings): from 93 s (bands at 9 k-points) to 1.8 min (bands at 8 k-points) on 32 vCPUs (Intel Xeon), summing to 4.9 min.", "BoltzTraP2, band interpolation and Boltzmann transport (22 atoms, 12 bands, 22 irreducible k-points): 4 s on 4 vCPUs (AMD EPYC).", "BoltzTraP2, band interpolation and search for valleys (22 atoms, 12 bands, 22 irreducible k-points): 3 s on 4 vCPUs (AMD EPYC).", "Together these used 3.0 vCPU-hours."]}}